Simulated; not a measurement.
{"material": "TiAl(101) on Hf-ended SrHfO₃(101) (orthorhombic perovskite structure)", "family": "metal films on oxides and halides", "design": {"metal": "TiAl(101)", "substrate": "SrHfO3(101):Hf"}, "interface": "TiAl(101) on Hf-ended SrHfO₃(101) (orthorhombic perovskite structure)", "metal_structure": "L1₀", "model": "A clean film on a clean face, at 0 K. It is strained to a common cell with at least six of its atoms to a layer, and never to a smaller one or a multiple of that, even where the two lattices match, so it usually meets the face at many different sites. The work of adhesion is the work to part them, or twice the metal's surface energy if that is less. The contact angle follows from it by the Young–Dupré equation.", "method": "r²SCAN+rVV10 with PAW at 450 eV, in the DFT code. The learned potential PET-MAD searched for the face's reconstruction and the film's placing, and DFT relaxed the lowest that it found, with the ceramic's lower half held and the film's outer layers rigid. There is no dipole correction. Each material's crystal and surface energy, and an insulator's band edges, were calculated once beforehand, and aren't among this design's timed runs.", "check_against_measurements": {"summary": "The work of adhesion was compared with published wetting, mostly read at second hand (Harding 1970, Ogino 1973, Li 1992, Gladkikh 2015, and others). Nearly all is of liquid drops, whose works were divided by 0.78, the median ratio of the liquids' measured tensions to the calculated surface energies. On 46 pairs, changes were 0.73 J/m² off, against 0.84 for predicting none, but changes of substrate alone were no better than predicting none, and Fe, Co and Ni on silica came out about 1 J/m² too low. So the least change is supported only for a change of metal. A single contact angle, fitted to all pairs, does better, at 0.60. Pairs that reacted in the laboratory were left out, though some are allowed here, such as Ti on MgO. The angle was not scored, and the height and the barrier are unchecked. Three pairs that were found later, on Y₂O₃ and BaTiO₃, were missed by 0.4 to 0.6 J/m², and leave those figures nearly as they are. Only 16 of the listed crystals were compared, so the rest are unchecked, as are films of Sb, Bi and compounds.", "properties": {"work of adhesion": {"bar": "missed, with an error in a change of 0.73 J/m² where at most 0.45 was allowed, and 73% of signs right where 80% were needed", "least_change_taken_as_resolved": "0.8 J/m²"}}, "failed": {"a work of adhesion's change between two substrates": "an error in a change of 0.68 J/m², against a bar of 0.45 and 0.60 for predicting no change"}}, "warnings": ["This face's ending names its highest atoms, or an ionic crystal's highest cation, which needn't make up its whole outer plane.", "To fit the cell, the film is strained by over 7% in one direction, far more than a thick film would hold. The work to part is that strained film's, while the metal's surface energy, which sets the contact angle and caps the work of adhesion, is the unstrained one.", "The film is perfectly ordered, and none of its elements is let gather at a face. Its contact angle is only formal."], "work_of_adhesion_J_per_m2": 1.63, "work_to_part_J_per_m2": 1.63, "work_to_part_before_sides_relax_J_per_m2": 3.04, "work_to_part_by_PET_MAD_J_per_m2": 1.18, "given_back_as_sides_relax_J_per_m2": {"film": 0.5, "ceramic": 0.91}, "contact_angle_degrees": 102, "metal_surface_energy_J_per_m2": 2.05, "ceramic_surface_energy_mean_of_both_faces_J_per_m2": 1.5, "first_layer_above_highest_ceramic_atom_angstrom": 1.44, "first_layer_to_nearest_ceramic_atom": {"Al–O": {"least_angstrom": 2.94, "mean_angstrom": 3.3, "film_atoms": 10, "film_atoms_near_the_least": 2, "near_means_within_angstrom": 0.35}, "Al–Hf": {"least_angstrom": 3.02, "mean_angstrom": 3.21, "film_atoms": 10, "film_atoms_near_the_least": 8, "near_means_within_angstrom": 0.35}, "Al–Sr": {"least_angstrom": 4.9, "mean_angstrom": 5.18, "film_atoms": 10, "film_atoms_near_the_least": 7, "near_means_within_angstrom": 0.35}, "Ti–O": {"least_angstrom": 1.94, "mean_angstrom": 2.17, "film_atoms": 10, "film_atoms_near_the_least": 9, "near_means_within_angstrom": 0.35}, "Ti–Hf": {"least_angstrom": 2.92, "mean_angstrom": 3.11, "film_atoms": 10, "film_atoms_near_the_least": 9, "near_means_within_angstrom": 0.35}, "Ti–Sr": {"least_angstrom": 4.44, "mean_angstrom": 4.8, "film_atoms": 10, "film_atoms_near_the_least": 7, "near_means_within_angstrom": 0.35}}, "in_the_top_angstrom_of_a_cell_of_the_bare_face": "8 O and 4 Hf", "area_angstrom2": 132.8, "film_principal_strains": [0.0438, -0.081], "angle_as_laid_between_film_shortest_in_plane_bond_and_face_shortest_repeat_degrees": 18.4, "k_mesh": [2, 2, 1], "electron_barrier_with_HSE06_edges_eV": 1.78, "ceramic_HSE06_gap_on_its_mesh_eV": 5.88, "barrier_range_over_the_middle_atoms_eV": 0.58, "barrier_definition": "The bulk's HSE06 conduction edge, lined up on the electrostatic potential at the slab's middle atoms, less the slab's r²SCAN+rVV10 Fermi level. The range is the span of those atoms' line-ups. That span is between single sites of a thin, relaxed slab, and isn't the mean's error. In 173 test designs the innermost atoms alone moved the mean by at most about 0.25 eV.", "bulk_HSE06_and_r2SCAN_edges_seconds_on_16_CPUs": 79, "crystals": ["SrHfO₃ is indexed in Pnma, with a = 5.781 Å, b = 8.139 Å, c = 5.754 Å, as DFT relaxed it. It started from the Materials Project's entry mp-3378, which PET-MAD relaxed first.", "TiAl is indexed in P4/mmm, with a = 2.806 Å, c = 4.057 Å, as DFT relaxed it. It started from the Materials Project's entry mp-1953, which PET-MAD relaxed first."], "structure_relaxed_by_PET_MAD": {"cell_angstrom": [[8.156, -8.139, 0.0], [8.156, 8.139, 0.0], [0.0, 0.0, 30.941]], "elements": ["O", "O", "O", "O", "O", "O", "O", "O", "Hf", "Hf", "Hf", "Hf", "Hf", "Hf", "Hf", "Hf", "O", "O", "O", "O", "O", "O", "O", "O", "Sr", "Sr", "Sr", "Sr", "O", "O", "O", "O", "O", "O", "O", "O", "Sr", "Sr", "Sr", "Sr", "O", "O", "O", "O", "O", "O", "O", "O", "Hf", "Hf", "Hf", "Hf", "Hf", "Hf", "Hf", "Hf", "O", "O", "O", "O", "O", "O", "O", "O", "Sr", "Sr", "Sr", "Sr", "O", "O", "O", "O", "O", "O", "O", "O", "Sr", "Sr", "Sr", "Sr", "O", "O", "O", "O", "O", "O", "O", "O", "Hf", "Hf", "Hf", "Hf", "Hf", "Hf", "Hf", "Hf", "O", "O", "O", "O", "O", "O", "O", "O", "Sr", "Sr", "Sr", "Sr", "O", "O", "O", "O", "O", "O", "O", "O", "Sr", "Sr", "Sr", "Sr", "Ti", "Ti", "Ti", "Ti", "Ti", "Ti", "Ti", "Ti", "Ti", "Ti", "Al", "Al", "Al", "Al", "Al", "Al", "Al", "Al", "Al", "Al", "Ti", "Ti", "Ti", "Ti", "Ti", "Ti", "Ti", "Ti", "Ti", "Ti", "Al", "Al", "Al", "Al", "Al", "Al", "Al", "Al", "Al", "Al", "Ti", "Ti", "Ti", "Ti", "Ti", "Ti", "Ti", "Ti", "Ti", "Ti", "Al", "Al", "Al", "Al", "Al", "Al", "Al", "Al", "Al", "Al", "Ti", "Ti", "Ti", "Ti", "Ti", "Ti", "Ti", "Ti", "Ti", "Ti", "Al", "Al", "Al", "Al", "Al", "Al", "Al", "Al", "Al", "Al"], "positions_angstrom": [[10.73, -2.032, 16.163], [10.664, 6.052, 15.462], [4.085, 3.585, 15.46], [12.343, 3.596, 16.05], [4.757, 0.18, 16.931], [12.323, 0.256, 15.455], [6.578, 1.944, 15.378], [6.644, -6.102, 16.136], [10.351, 0.105, 15.683], [1.86, -0.232, 15.671], [14.296, -0.011, 15.81], [6.324, -0.076, 15.682], [6.062, 3.834, 15.685], [6.283, -3.978, 15.644], [10.287, -4.064, 15.812], [10.262, 4.062, 15.841], [5.678, 6.017, 16.087], [5.985, -2.065, 15.199], [8.308, -0.522, 16.007], [8.143, 7.736, 15.244], [8.273, -3.919, 15.311], [8.156, 4.477, 15.99], [9.848, -6.254, 16.132], [10.011, 2.038, 15.297], [4.202, 2.025, 13.546], [12.25, 2.045, 13.718], [8.275, 2.105, 13.566], [8.129, -6.135, 13.818], [10.389, -3.791, 13.725], [10.254, 4.149, 13.703], [10.206, -0.398, 13.715], [2.474, 0.146, 13.786], [5.816, 0.09, 13.69], [14.228, 0.235, 13.73], [6.231, 4.195, 13.711], [5.949, -4.481, 13.71], [8.313, -2.099, 13.606], [8.231, 5.882, 13.609], [12.311, -2.041, 13.76], [4.137, -2.01, 13.519], [6.492, 6.136, 11.858], [6.409, -2.068, 11.961], [8.204, -4.404, 11.897], [8.208, 3.766, 11.748], [8.234, -7.761, 11.87], [8.185, 0.307, 11.84], [2.473, 2.065, 11.776], [10.551, 2.004, 11.862], [14.35, -0.008, 11.646], [6.176, -0.05, 11.619], [10.232, -0.032, 11.609], [2.074, 0.046, 11.617], [10.232, -4.064, 11.635], [10.249, 4.057, 11.622], [6.179, 4.131, 11.585], [6.188, -4.085, 11.612], [9.887, -2.046, 11.388], [9.938, 6.131, 11.585], [12.277, -0.314, 11.541], [4.119, -0.296, 11.395], [12.295, -3.746, 11.514], [4.125, -3.777, 11.475], [5.896, 2.051, 11.488], [14.056, 2.027, 11.312], [8.139, 2.034, 9.743], [8.139, -6.105, 9.743], [4.013, 2.034, 9.701], [12.169, 2.034, 9.701], [6.409, 4.384, 9.592], [6.409, -3.755, 9.592], [14.565, -0.316, 9.592], [6.409, -0.316, 9.592], [1.866, 0.301, 9.585], [10.022, 0.301, 9.585], [10.022, -4.372, 9.586], [10.022, 3.768, 9.586], [12.403, -2.035, 9.549], [4.247, -2.035, 9.549], [8.297, -2.035, 9.475], [8.297, 6.104, 9.475], [10.555, -2.035, 7.832], [2.399, -2.035, 7.832], [4.136, 3.692, 7.738], [12.292, 3.692, 7.738], [4.136, 0.376, 7.739], [12.293, 0.376, 7.739], [6.572, 2.034, 7.79], [6.572, -6.105, 7.79], [10.256, 0.021, 7.498], [2.1, 0.021, 7.498], [10.256, -4.092, 7.498], [10.256, 4.048, 7.498], [14.327, -0.013, 7.513], [6.171, -0.013, 7.513], [6.171, 4.082, 7.513], [6.171, -4.058, 7.513], [13.905, -2.035, 7.35], [5.749, -2.035, 7.35], [8.219, -0.373, 7.348], [8.219, 7.766, 7.348], [8.219, -3.698, 7.348], [8.219, 4.441, 7.348], [9.945, -6.105, 7.154], [9.945, 2.034, 7.154], [4.154, 2.034, 5.717], [12.31, 2.034, 5.717], [7.92, 2.034, 5.688], [7.92, -6.105, 5.688], [10.437, -3.724, 5.5], [10.437, 4.416, 5.5], [10.438, -0.348, 5.5], [2.281, -0.348, 5.5], [6.045, 0.331, 5.519], [14.201, 0.331, 5.519], [6.045, 3.737, 5.519], [6.045, -4.402, 5.519], [8.526, -2.035, 5.574], [8.526, 6.104, 5.574], [12.217, -2.036, 5.59], [4.061, -2.036, 5.59], [13.559, -2.394, 18.032], [16.071, -3.364, 17.938], [17.568, 1.675, 18.06], [18.284, -4.189, 18.794], [19.965, 0.801, 18.402], [20.596, -4.881, 17.962], [22.324, -0.055, 18.633], [23.074, -5.879, 18.119], [24.679, -0.821, 17.99], [19.009, -9.95, 18.148], [21.111, -7.799, 18.514], [15.487, -0.395, 18.557], [25.174, -3.723, 18.503], [17.923, -1.152, 18.535], [19.551, 3.681, 18.596], [20.263, -2.183, 18.603], [22.043, 3.02, 18.572], [22.724, -2.877, 18.481], [16.224, -6.165, 18.463], [18.643, -6.983, 18.522], [22.685, -7.136, 20.823], [16.993, 0.233, 20.808], [26.75, -3.063, 20.84], [19.44, -0.664, 20.806], [21.072, 4.297, 20.818], [21.884, -1.471, 20.868], [15.402, -4.667, 20.786], [24.312, -2.259, 20.751], [17.803, -5.575, 20.906], [20.245, -6.341, 20.752], [20.648, -9.21, 20.688], [14.942, -1.857, 20.701], [24.718, -5.128, 20.689], [17.383, -2.645, 20.803], [19.006, 2.207, 20.742], [19.85, -3.529, 20.869], [21.468, 1.423, 20.788], [22.28, -4.331, 20.681], [23.929, 0.568, 20.764], [18.203, -8.424, 20.713], [22.182, -8.682, 23.133], [16.472, -1.356, 23.133], [26.26, -4.612, 23.133], [18.919, -2.17, 23.133], [20.55, 2.713, 23.133], [21.366, -2.984, 23.133], [22.997, 1.9, 23.133], [23.813, -3.798, 23.133], [17.288, -7.054, 23.133], [19.735, -7.868, 23.133], [20.143, -10.716, 23.133], [14.433, -3.391, 23.133], [24.221, -6.647, 23.133], [16.88, -4.205, 23.133], [18.511, 0.679, 23.133], [19.327, -5.019, 23.133], [20.958, -0.135, 23.133], [21.774, -5.833, 23.133], [23.405, -0.949, 23.133], [25.852, -1.763, 23.133], [13.498, -2.123, 25.441], [15.944, -2.937, 25.441], [17.576, 1.947, 25.441], [18.391, -3.75, 25.441], [20.023, 1.133, 25.441], [20.838, -4.564, 25.441], [22.47, 0.319, 25.441], [23.285, -5.378, 25.441], [24.916, -0.495, 25.441], [19.207, -9.448, 25.441], [21.246, -7.413, 25.441], [15.537, -0.088, 25.441], [25.324, -3.344, 25.441], [17.984, -0.902, 25.441], [19.615, 3.982, 25.441], [20.43, -1.716, 25.441], [22.062, 3.168, 25.441], [22.877, -2.53, 25.441], [16.352, -5.785, 25.441], [18.799, -6.599, 25.441]]}, "structure_relaxed_by_DFT": {"cell_angstrom": [[8.156, -8.139, 0.0], [8.156, 8.139, 0.0], [0.0, 0.0, 30.941]], "elements": ["O", "O", "O", "O", "O", "O", "O", "O", "Hf", "Hf", "Hf", "Hf", "Hf", "Hf", "Hf", "Hf", "O", "O", "O", "O", "O", "O", "O", "O", "Sr", "Sr", "Sr", "Sr", "O", "O", "O", "O", "O", "O", "O", "O", "Sr", "Sr", "Sr", "Sr", "O", "O", "O", "O", "O", "O", "O", "O", "Hf", "Hf", "Hf", "Hf", "Hf", "Hf", "Hf", "Hf", "O", "O", "O", "O", "O", "O", "O", "O", "Sr", "Sr", "Sr", "Sr", "O", "O", "O", "O", "O", "O", "O", "O", "Sr", "Sr", "Sr", "Sr", "O", "O", "O", "O", "O", "O", "O", "O", "Hf", "Hf", "Hf", "Hf", "Hf", "Hf", "Hf", "Hf", "O", "O", "O", "O", "O", "O", "O", "O", "Sr", "Sr", "Sr", "Sr", "O", "O", "O", "O", "O", "O", "O", "O", "Sr", "Sr", "Sr", "Sr", "Ti", "Ti", "Ti", "Ti", "Ti", "Ti", "Ti", "Ti", "Ti", "Ti", "Al", "Al", "Al", "Al", "Al", "Al", "Al", "Al", "Al", "Al", "Ti", "Ti", "Ti", "Ti", "Ti", "Ti", "Ti", "Ti", "Ti", "Ti", "Al", "Al", "Al", "Al", "Al", "Al", "Al", "Al", "Al", "Al", "Ti", "Ti", "Ti", "Ti", "Ti", "Ti", "Ti", "Ti", "Ti", "Ti", "Al", "Al", "Al", "Al", "Al", "Al", "Al", "Al", "Al", "Al", "Ti", "Ti", "Ti", "Ti", "Ti", "Ti", "Ti", "Ti", "Ti", "Ti", "Al", "Al", "Al", "Al", "Al", "Al", "Al", "Al", "Al", "Al"], "positions_angstrom": [[10.691, -2.043, 16.157], [10.573, 6.056, 15.416], [4.083, 3.672, 15.381], [12.358, 3.648, 16.014], [4.726, 0.137, 16.913], [12.33, 0.212, 15.398], [6.48, 1.93, 15.334], [6.609, -6.106, 16.126], [10.357, 0.091, 15.635], [1.862, -0.201, 15.642], [14.307, -0.011, 15.778], [6.322, -0.104, 15.68], [6.061, 3.833, 15.67], [6.264, -3.975, 15.608], [10.267, -4.074, 15.778], [10.268, 4.043, 15.855], [5.73, 6.041, 16.061], [6.013, -2.069, 15.134], [8.321, -0.46, 15.918], [8.155, 7.796, 15.155], [8.259, -3.943, 15.252], [8.142, 4.414, 15.975], [9.888, -6.226, 16.073], [10.061, 2.026, 15.254], [4.226, 2.015, 13.556], [12.246, 2.052, 13.719], [8.259, 2.102, 13.59], [8.113, -6.132, 13.807], [10.367, -3.762, 13.697], [10.276, 4.141, 13.687], [10.212, -0.424, 13.684], [2.524, 0.145, 13.758], [5.807, 0.076, 13.662], [14.229, 0.286, 13.702], [6.275, 4.193, 13.698], [5.932, -4.485, 13.682], [8.308, -2.093, 13.6], [8.263, 5.859, 13.634], [12.317, -2.064, 13.768], [4.115, -2.021, 13.513], [6.52, 6.138, 11.852], [6.428, -2.072, 11.929], [8.207, -4.411, 11.877], [8.217, 3.748, 11.736], [8.244, -7.754, 11.848], [8.191, 0.318, 11.836], [2.49, 2.07, 11.768], [10.57, 1.998, 11.839], [14.358, -0.006, 11.65], [6.175, -0.05, 11.627], [10.24, -0.037, 11.605], [2.085, 0.048, 11.624], [10.236, -4.063, 11.636], [10.254, 4.05, 11.625], [6.191, 4.135, 11.591], [6.191, -4.088, 11.608], [9.904, -2.048, 11.348], [9.949, 6.129, 11.577], [12.286, -0.319, 11.518], [4.125, -0.295, 11.358], [12.306, -3.739, 11.513], [4.13, -3.779, 11.449], [5.897, 2.055, 11.477], [14.07, 2.025, 11.282], [8.139, 2.034, 9.743], [8.139, -6.105, 9.743], [4.013, 2.034, 9.701], [12.169, 2.034, 9.701], [6.409, 4.384, 9.592], [6.409, -3.755, 9.592], [14.565, -0.316, 9.592], [6.409, -0.316, 9.592], [1.866, 0.301, 9.585], [10.022, 0.301, 9.585], [10.022, -4.372, 9.586], [10.022, 3.768, 9.586], [12.403, -2.035, 9.549], [4.247, -2.035, 9.549], [8.297, -2.035, 9.475], [8.297, 6.104, 9.475], [10.555, -2.035, 7.832], [2.399, -2.035, 7.832], [4.136, 3.692, 7.738], [12.292, 3.692, 7.738], [4.136, 0.376, 7.739], [12.293, 0.376, 7.739], [6.572, 2.034, 7.79], [6.572, -6.105, 7.79], [10.256, 0.021, 7.498], [2.1, 0.021, 7.498], [10.256, -4.092, 7.498], [10.256, 4.048, 7.498], [14.327, -0.013, 7.513], [6.171, -0.013, 7.513], [6.171, 4.082, 7.513], [6.171, -4.058, 7.513], [13.905, -2.035, 7.35], [5.749, -2.035, 7.35], [8.219, -0.373, 7.348], [8.219, 7.766, 7.348], [8.219, -3.698, 7.348], [8.219, 4.441, 7.348], [9.945, -6.105, 7.154], [9.945, 2.034, 7.154], [4.154, 2.034, 5.717], [12.31, 2.034, 5.717], [7.92, 2.034, 5.688], [7.92, -6.105, 5.688], [10.437, -3.724, 5.5], [10.437, 4.416, 5.5], [10.438, -0.348, 5.5], [2.281, -0.348, 5.5], [6.045, 0.331, 5.519], [14.201, 0.331, 5.519], [6.045, 3.737, 5.519], [6.045, -4.402, 5.519], [8.526, -2.035, 5.574], [8.526, 6.104, 5.574], [12.217, -2.036, 5.59], [4.061, -2.036, 5.59], [13.575, -2.379, 18.02], [16.038, -3.357, 17.944], [17.567, 1.684, 18.038], [18.308, -4.115, 18.786], [19.959, 0.82, 18.376], [20.656, -4.789, 17.975], [22.349, -0.006, 18.589], [23.115, -5.819, 18.094], [24.73, -0.729, 17.966], [19.063, -9.897, 18.127], [21.127, -7.783, 18.52], [15.51, -0.36, 18.521], [25.197, -3.693, 18.508], [17.917, -1.186, 18.482], [19.561, 3.694, 18.582], [20.296, -2.147, 18.609], [22.013, 2.958, 18.541], [22.764, -2.788, 18.407], [16.233, -6.133, 18.484], [18.675, -6.88, 18.441], [22.691, -7.134, 20.806], [16.998, 0.248, 20.781], [26.752, -3.063, 20.83], [19.419, -0.683, 20.778], [21.079, 4.307, 20.799], [21.895, -1.464, 20.856], [15.391, -4.654, 20.767], [24.328, -2.237, 20.715], [17.791, -5.591, 20.904], [20.257, -6.322, 20.713], [20.649, -9.21, 20.694], [14.951, -1.838, 20.662], [24.719, -5.122, 20.686], [17.379, -2.648, 20.8], [19.01, 2.218, 20.735], [19.846, -3.53, 20.859], [21.462, 1.415, 20.764], [22.294, -4.298, 20.632], [23.92, 0.571, 20.767], [18.215, -8.393, 20.659], [22.17, -8.702, 23.106], [16.461, -1.376, 23.106], [26.248, -4.632, 23.106], [18.908, -2.19, 23.106], [20.539, 2.693, 23.106], [21.355, -3.004, 23.106], [22.986, 1.88, 23.106], [23.802, -3.818, 23.106], [17.276, -7.074, 23.106], [19.723, -7.888, 23.106], [20.131, -10.736, 23.106], [14.422, -3.411, 23.106], [24.209, -6.667, 23.106], [16.869, -4.225, 23.106], [18.5, 0.659, 23.106], [19.316, -5.039, 23.106], [20.947, -0.155, 23.106], [21.762, -5.853, 23.106], [23.394, -0.969, 23.106], [25.841, -1.783, 23.106], [13.486, -2.143, 25.414], [15.933, -2.957, 25.414], [17.564, 1.927, 25.414], [18.38, -3.77, 25.414], [20.011, 1.113, 25.414], [20.827, -4.584, 25.414], [22.458, 0.299, 25.414], [23.274, -5.398, 25.414], [24.905, -0.515, 25.414], [19.196, -9.468, 25.414], [21.234, -7.433, 25.414], [15.525, -0.108, 25.414], [25.313, -3.364, 25.414], [17.972, -0.922, 25.414], [19.603, 3.962, 25.414], [20.419, -1.736, 25.414], [22.05, 3.148, 25.414], [22.866, -2.55, 25.414], [16.341, -5.805, 25.414], [18.788, -6.619, 25.414]]}, "notes_on_the_results": {"warnings": ["The ceramic's top, from which the height is taken, is at its highest O, and 0.87 Å above the bare face's. Of the atoms in its outer 1 Å, 8 of 16 O have risen by 0.12 to 1.15 Å, 3 of 8 Hf have risen by 0.17 to 0.25 Å and 8 of 16 O have sunk by 0.14 to 0.62 Å. The rest have kept their heights within 0.1 Å."]}, "run_times": ["search of a film's placings with PET-MAD (200 atoms): 204 s on 16 vCPUs (AMD EPYC).", "r²SCAN+rVV10 relaxation of a slab, 6 runs (80 to 200 atoms): 48 to 1,971 s each on 16 vCPUs (AMD EPYC).", "r²SCAN+rVV10 levels of a slab (200 atoms): 112 s on 16 vCPUs (AMD EPYC)."]}